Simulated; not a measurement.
{"formula": "Cs6SrBr8", "space_group": "R-3", "property": "spin–orbit splittings at the band edges", "method": {"name": "r²SCAN with spin–orbit coupling", "program": "dft", "known_error": "In our tests on 11 semiconductors with no atom heavier than tellurium, r²SCAN's split-off energies were typically 5% under the measured ones (in Carrier and Wei, arXiv:cond-mat/0403409), while its gaps are usually too narrow, and its spin splittings have had only one test against measurement (Sakano et al., arXiv:1205.3005)."}, "notes": ["The bands, and so the gap, were made self-consistent with spin–orbit coupling, with no atom moved.", "The crystal has an inversion, which with time reversal keeps every level twofold, so no band's spins are split.", "Coordinates of k are in the reciprocal axes of the conventional cell.", "The remaining notes are on the crystal's structure and ground state.", "The gap of a halide in r²SCAN+rVV10 is typically 25 to 35% too narrow, by our tests."], "structure": {"cell": {"a": 10.385, "c": 20.819}, "sites": [["Cs", "18f", 0.0168, 0.409, 0.9181], ["Sr", "3a", 0, 0, 0], ["Br", "6c", 0, 0, 0.344], ["Br", "18f", 0.0079, 0.247, 0.0817]], "relaxed_in": "r²SCAN+rVV10", "starting_structure": "a calculated one from the Alexandria database"}, "values": {"r²SCAN_gap_without_the_coupling_eV": 4.86, "r²SCAN_gap_with_the_coupling_eV": 4.7, "valence_top_at": "zone-boundary point k = (0, 0, 1.5)", "conduction_bottom_at": "Γ", "valence_spin_splitting_meV": 0, "valence_spin_splitting_coefficient_α_eV_Å": 0, "conduction_spin_splitting_meV": 0, "conduction_spin_splitting_coefficient_α_eV_Å": 0}, "ground_state": {"method": "r²SCAN+rVV10", "program": "dft", "energy_above_hull_meV_per_atom": 35, "magnetic_order": "none"}, "notes_on_the_results": {"notes": ["Without the coupling, neither edge is a threefold level that lies clear of the other bands, so no split-off energy is given."]}, "run_times": {"this_property": ["r²SCAN single point, 2 runs (15 atoms): 20 s (3×3×3 k-mesh) and 23 s (4×4×4 k-mesh) on 4 vCPUs (Intel Xeon).", "r²SCAN single point with band energies (15 atoms, 3×3×3 k-mesh, bands at 28 k-points): 9 s on 16 vCPUs (AMD EPYC).", "r²SCAN single point with band energies (15 atoms, 3×3×3 k-mesh, bands at 13 k-points): 23 s on 4 vCPUs (Intel Xeon).", "r²SCAN+SOC single point with band energies (15 atoms, 3×3×3 k-mesh, with a search for the band edges over many further k-points): 24 s on 16 vCPUs (Intel Xeon).", "Together these used 13 vCPU-minutes."]}}